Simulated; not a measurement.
{"formula": "Cu15AuAl4", "space_group": "P4/mmm", "property": "plasma frequency and Fermi velocity", "method": {"name": "r²SCAN", "program": "The DFT code and BoltzTraP2 26.3.1", "known_error": "In our tests on 28 metals, its plasma frequencies missed the measured ones by 13% in the median and were mostly too high, most of all in the magnets Fe and FeSn, at 1.7 and 2.6 times the measured."}, "notes": ["BoltzTraP2 interpolated the bands from 3672 irreducible k-points. The sums over the Fermi surface are at 300 K, without spin–orbit coupling. The plasma frequency is Drude's, unscreened. All electrons are taken to have one mean free path λ, which isn't calculated. Correlations that make electrons heavier are left out."], "values": {"plasma_frequency_eV": 7.5, "rms_fermi_velocity_1e5_m_per_s": 9.62, "resistivity_times_mean_free_path_1e-16_ohm_m2": 8.69, "lowest_plasma_frequency_eV": 7.23, "highest_plasma_frequency_eV": 7.63, "resistivity_times_mean_free_path_along_best_axis_1e-16_ohm_m2": 8.35, "resistivity_times_mean_free_path_along_worst_axis_1e-16_ohm_m2": 9.46}, "structure": {"cell": {"a": 3.677, "c": 18.159}, "sites": [["Cu", "1a", 0, 0, 0], ["Cu", "2e", 0, 0.5, 0.5], ["Cu", "2g", 0, 0, 0.2046], ["Cu", "2g", 0, 0, 0.4012], ["Cu", "4i", 0, 0.5, 0.106], ["Cu", "4i", 0, 0.5, 0.3028], ["Au", "1c", 0.5, 0.5, 0], ["Al", "2h", 0.5, 0.5, 0.2034], ["Al", "2h", 0.5, 0.5, 0.4016]], "relaxed_in": "r²SCAN", "starting_structure": "a calculated one from the Alexandria database"}, "ground_state": {"method": "r²SCAN", "program": "dft", "energy_above_hull_meV_per_atom": 15, "magnetic_order": "none"}, "notes_on_the_results": {"notes": ["The plasma frequency is 7.63 eV in the ab plane and 7.23 along c, with a root mean square of 7.50. On their own k-mesh, these sums have 0.29 states per eV and atom at the Fermi level.", "The resistivity times λ is 8.35 × 10⁻¹⁶ Ω m² in the ab plane and 9.46 along c, with a harmonic mean of 8.69."]}, "run_times": {"this_property": ["r²SCAN single point with band energies, 21 runs (20 atoms, 256 k-points): from 24 s (bands at 45 k-points) to 2.1 min (bands at 320 k-points) on 16 vCPUs, summing to 22 min.", "BoltzTraP2, band interpolation and Boltzmann transport, 5 runs (20 atoms): from 7 s (11 bands, 45 irreducible k-points) to 26 s (12 bands, 1,368 irreducible k-points) on 4 vCPUs (Intel Xeon), summing to 77 s.", "BoltzTraP2, band interpolation and Boltzmann transport (20 atoms, 12 bands, 3,672 irreducible k-points): 86 s on 32 vCPUs (AMD EPYC).", "Together these used 6.7 vCPU-hours."]}}